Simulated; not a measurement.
{"formula": "Ta2CoAs", "space_group": "Amm2", "property": "orbital make-up of the electronic states", "method": {"name": "r²SCAN, with Löwdin's projections of the states", "program": "our DFT code", "known_error": "In our tests on 61 crystals, our DFT code and VASP agreed within 0.05 eV on a centre and 1 point on a share nine times in ten, but another choice of orbitals often changes a share by 10 to 60% of itself, and typically moves a centre by 0.1 eV, or by 0.3 for an early metal's d and 0.7 for a metal's p."}, "notes": ["Our DFT code projects the states on free atoms' orbitals, made orthogonal by Löwdin's method, and our own script averages over energy, so counts and shares are approximate.", "A shell's centre is the mean energy of the middle 80% of its filled states, over all its element's atoms, and its marks are the means around their 10% and 90% points. Its count includes its share of the bonds, so a formally empty shell has one too.", "Energies are from the Fermi level, and states are counted down to −12 eV, or −17 for Ta 5d, As 4s and As 4p. A shell may have gaps between its marks, so its centre is a mean and needn't be a level. Weight in a distant band can pull a mark far out, and the centre too.", "Densities of states are of both spins, and are converged to about 5%, except beside narrow peaks and in dips. Those at the Fermi level are averaged over about 0.1 eV, so beside a steep edge they take in its tail.", "The rest of the states lies in shells that aren't named, such as most elements' outer s, or in no orbital, as between the atoms. Most metals' empty p shells aren't projected on, so their neighbours' counts and shares take in part of that weight.", "These states are calculated without spin–orbit coupling, which would split Ta 5d.", "The remaining notes are on the crystal's structure and ground state.", "r²SCAN puts the magnetic metals Cr, Fe and Co too low in energy beside many of their compounds, so one that has been made can seem unstable, most of all where that element is among its competing phases.", "r²SCAN can give a metal moments that are too large, or that the real one lacks, and can choose the wrong order."], "values": {"filled_shells": {"Ta 5d": {"electrons_per_atom": 4.1, "centre_eV": -2.88, "lower_mark_eV": -6.5, "upper_mark_eV": -0.7}, "Co 3d": {"electrons_per_atom": 7.8, "centre_eV": -2.43, "lower_mark_eV": -4.3, "upper_mark_eV": -0.9}, "As 4s": {"electrons_per_atom": 1.4, "centre_eV": -13.17, "lower_mark_eV": -14.1, "upper_mark_eV": -9.1}, "As 4p": {"electrons_per_atom": 3.7, "centre_eV": -5.43, "lower_mark_eV": -7.5, "upper_mark_eV": -2.2}}, "states_at_the_fermi_level_per_eV_per_atom": 0.52, "mean_states_per_eV_per_atom_in_ranges_from_the_fermi_level": {"−1.5 to 0 eV": 0.73, "−0.3 to 0 eV": 0.48, "0 to 0.3 eV": 0.56, "0 to 1.5 eV": 0.58}, "shares_at_the_fermi_level_percent": {"Ta 5d": 53, "Co 3d": 36, "As 4p": 4, "the rest": 5}, "states_at_the_fermi_level_per_eV_per_atom_of_its_element": {"Ta 5d": 0.55, "Co 3d": 0.75, "As 4s": 0.009, "As 4p": 0.092}}, "structure": {"cell": {"a": 3.681, "b": 3.288, "c": 10.042}, "sites": [["Ta", "2a", 0, 0, 0], ["Ta", "2b", 0.5, 0, 0.3282], ["Co", "2a", 0, 0, 0.737], ["As", "2b", 0.5, 0, 0.5971]], "relaxed_in": "r²SCAN", "starting_structure": "a calculated one from the Alexandria database"}, "ground_state": {"method": "r²SCAN", "program": "our DFT code", "energy_above_hull_meV_per_atom": 112, "magnetic_order": "antiferromagnetic"}, "notes_on_the_results": {"notes": ["Within 1.5 eV of the Fermi level the density of states, per eV and atom and averaged over about 0.1 eV, is highest (1.14) at −1.20 eV. Within 1.5 eV of the Fermi level it is lowest (0.37) at +0.90 eV."]}, "run_times": {"this_property": ["Our DFT code, r²SCAN single point with density of states (8 atoms, 605 k-points, 3,969-point k-mesh for the density of states, spin-polarised): 1.9 min on 16 vCPUs (Intel Xeon)."]}}